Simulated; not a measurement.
{"formula": "BiInWO6", "space_group": "P-31c", "property": "refractive index and optical absorption", "method": {"name": "r²SCAN by independent particles, moved to HSE06's gap, without excitons, local fields, phonons or spin–orbit coupling", "program": "dft", "known_error": "In our tests on 54 crystals with direct gaps over 1.2 eV, it missed the refractive index measured below the gap by 3% on average, while Abbe numbers were about a quarter too high, and absorption near the edge was often only half the measured."}, "notes": ["If p, d or f levels of Bi and W form a band edge, spin–orbit coupling mixes them, which can brighten a weak or forbidden transition, though not one that parity forbids.", "The onsets share the error of HSE06's gap. In our tests on 25 oxides of early transition metals to which it gave 2 to 4 eV, HSE06 missed the measured gap, mostly an edge of absorption, by 0.4 eV on average, and was usually too wide.", "The remaining notes are on the crystal's structure and ground state.", "The gap in r²SCAN is typically 20 to 30% too narrow, by our tests.", "With spin–orbit coupling a gap in r²SCAN is usually too narrow, so it needn't be nearer the real one than the gap without."], "caution": "Some of these results are doubtful; see the notes after them.", "structure": {"cell": {"a": 5.405, "c": 9.709}, "sites": [["Bi", "2b", 0, 0, 0], ["In", "2c", "1/3", "2/3", 0.25], ["W", "2d", "2/3", "1/3", 0.25], ["O", "12i", 0.0318, 0.3796, 0.6382]], "relaxed_in": "r²SCAN", "starting_structure": "a calculated one from the Alexandria database"}, "values": {"refractive_index_at_long_wavelengths": 2.38, "electronic_permittivity": 5.65, "refractive_index_at_589_nm": 2.52, "refractive_index_at_589_nm_by_polarisation": {"across c": 2.53, "along c": 2.51}, "birefringence_at_long_wavelengths": 0.04, "birefringence_at_589_nm": 0.022, "abbe_number": null, "onset_of_direct_absorption_at_1_per_μm_eV": 3.33, "onset_above_band_gap_eV": 0.86, "onset_of_direct_absorption_at_10_per_μm_eV": 3.52, "direct_absorption_at_589_nm_per_μm": 0, "efficiency_of_an_ideal_solar_cell_0.5_μm_thick_by_direct_absorption_percent": 3.2}, "ground_state": {"method": "r²SCAN", "program": "dft", "energy_above_hull_meV_per_atom": 86, "magnetic_order": "none"}, "notes_on_the_results": {"notes": ["Every transition is moved up by 0.72 eV, which makes the least direct gap 2.65 eV, as in HSE06. The band gap in HSE06 is 2.47 eV, and without phonons nothing is absorbed between the two.", "The transition across r²SCAN's least direct gap, at Γ, is weak: its Kane energy 2|p|²/m is 0.26 eV, as a mean over polarisations (0.00 across c and 0.78 along c). The first transition at that point whose mean Kane energy is 1 eV or more lies 1.99 eV higher.", "Direct absorption that is under 1 per μm, but can still matter in a thick piece, begins at the least direct gap of 2.65 eV.", "Up to 10 eV, the mean ε₂, smoothed, has peaks of 5.1 at 3.7 eV and 7.5 at 5.3 eV.", "The mean index rises by 0.1316 from 656 to 486 nm, for an Abbe number of 11.6, which doesn't count, since the crystal absorbs at or near those wavelengths.", "Sunlight (AM1.5G) offers 6.6 mA/cm² above the band gap of 2.47 eV, of which a film 500 nm thick on a mirror, with no reflection at its front, absorbs 1.6 by direct transitions. With only the radiative loss of a perfect absorber with that gap, a film's efficiency would be 3.2%.", "Spin–orbit coupling, which is left out, narrows the least direct gap by 0.12 eV, and may move the onsets by as much."]}, "run_times": {"this_property": ["HSE06 single point with band energies (18 atoms, 48 k-points, bands at 3 k-points): 33 s on 16 vCPUs (AMD EPYC).", "r²SCAN single point with independent-particle optics, 2 runs (18 atoms, 75 k-points): 10 s (1 k-point for the optics, 36 empty bands) and 6.4 min (64 empty bands) on 4 vCPUs (AMD EPYC).", "Together these used 35 vCPU-minutes."]}}